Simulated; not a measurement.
{"formula": "AlAs", "crystal": "AlAs", "space_group": "F-43m", "property": "how much a point defect lowers the lattice thermal conductivity", "of": {"defect": "In on Al's site", "site": "4a (0, 0, 0)", "charge": 0, "unpaired_electrons": 0, "guest's_distance_from_that_site_in_r²SCAN_Å": 0.0, "masses_amu": {"In": 114.8, "Al": 27.0}, "1e20_per_cm3_as_percent_of_the_atoms": 0.23}, "series": ["Defects on Al's site in AlAs, at a charge of 0, as scatterers of heat", "In on Al's site in AlAs, at each charge, as a scatterer of heat", "In on Al's site in different crystals, at a charge of 0, as a scatterer of heat"], "method": {"programs": "VASP 6.6.1 for the forces, phono3py 4.13 for three-phonon scattering and the Boltzmann equation, FourPhonon 1.3 for four-phonon scattering, and our own scripts for the sum over the three lowest branches, isotope scattering (by Tamura's formula), relaxations, force constants and T-matrix", "steps": ["The defect's spin and starting structure were taken from a separate search of ours in VASP, among several structures. By that search's energies in r²SCAN, set against HSE06's band edges, this is its stable charge for Fermi levels from 0 to 2.09 eV above the valence-band top, in a gap of 2.09 eV.", "It was relaxed in r²SCAN in supercells of 64 and 216 sites, and from r²SCAN's structure in HSE06 and in PBEsol in 64, each at that method's own lattice constants. Since one k-point can distort a defect in the small supercell, r²SCAN relaxed it there with 4 symmetric ones, and the force that one alone then leaves was taken out of the other two methods' relaxations. Its distances and stretching constants are given for the large supercell in r²SCAN, and for the small one in the other two.", "In each of those, force constants were calculated for the guest and its first neighbours, and for any far-moved or spin-bearing atoms and their neighbours, by moves of ±0.02 Å, with symmetry used for equivalent atoms. In r²SCAN's small supercell that was done for the nearest 17 atoms, out to about the second neighbours, and every method takes the outer ones' part from there. HSE06 and PBEsol take the change from the small supercell to the large one from r²SCAN. Further out, to about 11 Å, the change in the force constants comes from the defect's strain and the pure crystal's third-order constants.", "Each phonon's rate of scattering is the T-matrix's, which holds to all orders for one defect in an endless crystal (after Mingo and others, 2010). It's averaged over the defect's orientations, multiplied by the concentration, and added to the phonon's other rates. A rate that is given for a frequency is a weighted mean over the phonons within about 12% of it, each scaled to it as the fourth power (or within about 20% and as the square, for the pure crystal's). So near a sharp resonance it can be far from the rate at that very frequency. Mass and bonds interfere, so their separate parts don't add up to the whole. A resonance here is a frequency at which one scattering channel's phase shift rises through an odd multiple of π/2, where that channel scatters as strongly as it can. It may be sharp or very broad, and is counted only if the shift goes on by at least 0.1π before it falls back. The shifts are found with the crystal's spectrum smoothed over about 0.2% of its highest frequency, so a resonance that needs a sharper feature of that spectrum, such as a flat band's edge, isn't counted. In 200 tests on coarser grids of frequencies and wavevectors, 96% gave the same result within 3%. In the others the lowest resonance moved by up to 60%, or was found on only one grid.", "The pure crystal was relaxed in each method, at 0 K and with no thermal expansion. HSE06's was relaxed in r²SCAN with the hybrid's change in the forces and stress added, as found in a supercell of 64 atoms.", "Its harmonic force constants come from moving each atom by ±0.02 Å, in r²SCAN in a supercell of 216 atoms. HSE06's and PBEsol's are those, plus the method's own difference from r²SCAN in 64 atoms. Each supercell has one k-point, away from Γ, and a cutoff of 420 eV. The dipoles' long-range part has VASP's Born charges in PBEsol, and the electronic permittivity in r²SCAN from our DFT code. It's multiplied by 0.99 in HSE06 and 0.89 in PBEsol, as fitted to their distant force constants.", "Its third- and fourth-order constants were fitted to the forces in small, randomly shaken supercells, in r²SCAN and in PBEsol. HSE06 has no fit of its own. It takes r²SCAN's, with the third order multiplied by 1.01, the ratio of the two methods' cubic forces in one shaken supercell.", "The conductivity is the lattice's alone, with three-phonon, four-phonon and natural isotope scattering, and is a mean over directions unless one is named. Relaxation times were summed over a mesh of 29,791 wavevectors, except in the three lowest branches, which our own script summed over 6,000 distinct ones that crowd towards Γ. There the three- and four-phonon rates are interpolated, with the three-phonon ones near Γ calculated on meshes two and four times as fine. For longer waves than were calculated, both are taken to fall as the square of the frequency. What the full solution of the Boltzmann equation adds to the relaxation times' result was taken from a mesh of 9,261 wavevectors, and the tunnelling between branches was added."], "known_error": "This method missed our pass mark against measurements at 300 K. For 11 impurities that give few free carriers, r²SCAN's added thermal resistivity is typically off by a factor of 1.6, either way, where the mark was 1.5. The worst three are off by 2.5 to 3, and the conductivity itself typically by 22%. Of 21 pairs of their samples that differ clearly, 15 are in the right order. A twelfth impurity gave no result. The change in the force constants is cut off beyond the nearest atoms, in every method alike. Against r²SCAN's own forces for a frozen sound wave, on ten dopants, that put the bonds' part of the scattering off by about 10% in the middle of the acoustic band, and by a typical factor of 1.5 (2.7 at worst) at the lowest frequencies tested, either way. Against published calculations of 12 defects, r²SCAN's added resistivity is within 40% for nine. For three shallow dopants it's about two to four times smaller than theirs, which we haven't explained."}, "results": {"r²SCAN": {"mean_conductivity_at_300_K_W_per_m_K": {"pure": 99.9, "1e17 per cm³": 99.5, "1e18 per cm³": 95.7, "1e19 per cm³": 76.5, "1e20 per cm³": 39.1, "1e21 per cm³": 14.5}, "defects_per_cm3_that_lower_it_by": {"a tenth": 2.8e+18, "half": 5.2e+19}, "with_1e20_defects_per_cm3": {"fall_at_300_K_percent": 61, "added_thermal_resistivity_at_300_K_m_K_per_kW": 16, "conductivity_at_300_K_with_part_of_the_scattering_W_per_m_K": {"the change of mass alone": 42.4, "the change of the bonds alone": 74.4}, "other_conductivities_W_per_m_K": {"at 200 K": {"pure": 173, "with_defects": 53.7}, "at 400 K": {"pure": 68.4, "with_defects": 31.3}, "at 600 K": {"pure": 39.9, "with_defects": 22.2}, "with boundaries that limit free paths to 20 nm, at 300 K": {"pure": 9.52, "with_defects": 7.54}, "with boundaries that limit free paths to 100 nm, at 300 K": {"pure": 27.6, "with_defects": 16.1}, "with boundaries that limit free paths to 1000 nm, at 300 K": {"pure": 68.7, "with_defects": 27.5}}, "below_which_half_of_the_heat_is_carried_by_relaxation_times_at_300_K": {"frequency_THz": {"pure": 2.5}, "free_path_nm": {"pure": 350}}, "mean_scattering_rates_of_phonons_at_300_K_per_ns": {"0.5 THz": {"by_the_defects": 0.025, "by_their_mass_alone": 0.023, "by_their_bonds_alone": 0.0011, "in_the_pure_crystal": 1.0}, "1 THz": {"by_the_defects": 0.65, "by_their_mass_alone": 0.48, "by_their_bonds_alone": 0.022, "in_the_pure_crystal": 3.3}, "1.5 THz": {"by_the_defects": 10, "by_their_mass_alone": 4.5, "by_their_bonds_alone": 0.2, "in_the_pure_crystal": 4.8}, "2 THz": {"by_the_defects": 170, "by_their_mass_alone": 43, "by_their_bonds_alone": 1.8, "in_the_pure_crystal": 7.1}, "3 THz": {"by_the_defects": 49, "by_their_mass_alone": 44, "by_their_bonds_alone": 29, "in_the_pure_crystal": 18}, "4 THz": {"by_the_defects": 40, "by_their_mass_alone": 29, "by_their_bonds_alone": 12, "in_the_pure_crystal": 54}}}, "lowest_resonance": {"frequency_THz": 2.1}, "the_guest's_neighbours": [{"to": "4 As", "distance_Å": 2.6, "stretching_constant_eV_per_Å2": 6.0}], "Al's_neighbours_in_the_pure_crystal": [{"to": "4 As", "distance_Å": 2.46, "stretching_constant_eV_per_Å2": 5.8}], "principal_stiffnesses_against_moving_that_atom_alone_eV_per_Å2": {"In": [9.4, 9.4, 9.4], "Al in the pure crystal": [10.1, 10.1, 10.1]}}, "HSE06": {"mean_conductivity_at_300_K_W_per_m_K": {"pure": 99.6, "1e17 per cm³": 99.1, "1e18 per cm³": 95.4, "1e19 per cm³": 76.5, "1e20 per cm³": 39.3, "1e21 per cm³": 14.4}, "defects_per_cm3_that_lower_it_by": {"a tenth": 2.8e+18, "half": 5.3e+19}, "with_1e20_defects_per_cm3": {"fall_at_300_K_percent": 61, "added_thermal_resistivity_at_300_K_m_K_per_kW": 15, "conductivity_at_300_K_with_part_of_the_scattering_W_per_m_K": {"the change of mass alone": 42.6, "the change of the bonds alone": 76.7}, "other_conductivities_W_per_m_K": {"at 200 K": {"pure": 173, "with_defects": 53.8}, "at 400 K": {"pure": 68.3, "with_defects": 31.4}, "at 600 K": {"pure": 40.2, "with_defects": 22.4}, "with boundaries that limit free paths to 20 nm, at 300 K": {"pure": 9.58, "with_defects": 7.61}, "with boundaries that limit free paths to 100 nm, at 300 K": {"pure": 27.6, "with_defects": 16.2}, "with boundaries that limit free paths to 1000 nm, at 300 K": {"pure": 68.2, "with_defects": 27.8}}, "below_which_half_of_the_heat_is_carried_by_relaxation_times_at_300_K": {"frequency_THz": {"pure": 2.5}, "free_path_nm": {"pure": 360}}, "mean_scattering_rates_of_phonons_at_300_K_per_ns": {"0.5 THz": {"by_the_defects": 0.025, "by_their_mass_alone": 0.023, "by_their_bonds_alone": 0.00094, "in_the_pure_crystal": 1.1}, "1 THz": {"by_the_defects": 0.66, "by_their_mass_alone": 0.49, "by_their_bonds_alone": 0.019, "in_the_pure_crystal": 3.3}, "1.5 THz": {"by_the_defects": 10, "by_their_mass_alone": 4.6, "by_their_bonds_alone": 0.18, "in_the_pure_crystal": 4.5}, "2 THz": {"by_the_defects": 170, "by_their_mass_alone": 46, "by_their_bonds_alone": 1.7, "in_the_pure_crystal": 7.2}, "3 THz": {"by_the_defects": 46, "by_their_mass_alone": 42, "by_their_bonds_alone": 27, "in_the_pure_crystal": 19}, "4 THz": {"by_the_defects": 39, "by_their_mass_alone": 29, "by_their_bonds_alone": 11, "in_the_pure_crystal": 46}}}, "lowest_resonance": {"frequency_THz": 2.1}, "the_guest's_neighbours": [{"to": "4 As", "distance_Å": 2.6, "stretching_constant_eV_per_Å2": 6.2}], "Al's_neighbours_in_the_pure_crystal": [{"to": "4 As", "distance_Å": 2.46, "stretching_constant_eV_per_Å2": 5.9}], "principal_stiffnesses_against_moving_that_atom_alone_eV_per_Å2": {"In": [9.5, 9.5, 9.5], "Al in the pure crystal": [10.2, 10.2, 10.2]}}, "PBEsol": {"mean_conductivity_at_300_K_W_per_m_K": {"pure": 70.6, "1e17 per cm³": 70.4, "1e18 per cm³": 68.2, "1e19 per cm³": 57.0, "1e20 per cm³": 32.9, "1e21 per cm³": 13.0}, "defects_per_cm3_that_lower_it_by": {"a tenth": 3.7e+18, "half": 8.1e+19}, "with_1e20_defects_per_cm3": {"fall_at_300_K_percent": 53, "added_thermal_resistivity_at_300_K_m_K_per_kW": 16, "conductivity_at_300_K_with_part_of_the_scattering_W_per_m_K": {"the change of mass alone": 36.0, "the change of the bonds alone": 59.9}, "other_conductivities_W_per_m_K": {"at 200 K": {"pure": 122, "with_defects": 46.0}, "at 400 K": {"pure": 48.3, "with_defects": 25.7}, "at 600 K": {"pure": 28.2, "with_defects": 17.7}, "with boundaries that limit free paths to 20 nm, at 300 K": {"pure": 8.2, "with_defects": 6.65}, "with boundaries that limit free paths to 100 nm, at 300 K": {"pure": 21.5, "with_defects": 13.6}, "with boundaries that limit free paths to 1000 nm, at 300 K": {"pure": 47.8, "with_defects": 23.1}}, "below_which_half_of_the_heat_is_carried_by_relaxation_times_at_300_K": {"frequency_THz": {"pure": 2.1}, "free_path_nm": {"pure": 310}}, "mean_scattering_rates_of_phonons_at_300_K_per_ns": {"0.5 THz": {"by_the_defects": 0.033, "by_their_mass_alone": 0.029, "by_their_bonds_alone": 0.0011, "in_the_pure_crystal": 1.4}, "1 THz": {"by_the_defects": 0.98, "by_their_mass_alone": 0.68, "by_their_bonds_alone": 0.025, "in_the_pure_crystal": 3.4}, "1.5 THz": {"by_the_defects": 26, "by_their_mass_alone": 8.0, "by_their_bonds_alone": 0.3, "in_the_pure_crystal": 5.1}, "2 THz": {"by_the_defects": 110, "by_their_mass_alone": 73, "by_their_bonds_alone": 5.8, "in_the_pure_crystal": 14}, "3 THz": {"by_the_defects": 35, "by_their_mass_alone": 27, "by_their_bonds_alone": 18, "in_the_pure_crystal": 35}, "4 THz": {"by_the_defects": 32, "by_their_mass_alone": 23, "by_their_bonds_alone": 12, "in_the_pure_crystal": 43}}}, "lowest_resonance": {"frequency_THz": 1.8}, "the_guest's_neighbours": [{"to": "4 As", "distance_Å": 2.6, "stretching_constant_eV_per_Å2": 6.0}], "Al's_neighbours_in_the_pure_crystal": [{"to": "4 As", "distance_Å": 2.46, "stretching_constant_eV_per_Å2": 5.8}], "principal_stiffnesses_against_moving_that_atom_alone_eV_per_Å2": {"In": [8.9, 8.9, 8.9], "Al in the pure crystal": [9.6, 9.6, 9.6]}}}, "agreement": "At 300 K, 1e20 of these defects per cm³ lower the mean conductivity by 61% in r²SCAN, 61% in HSE06 and 53% in PBEsol. So the methods agree closely on the added resistivity, whose largest value is 1.05 times the smallest. Beside that of the Al that it replaces, the guest's mean stiffness is 7% lower in r²SCAN, 6% lower in HSE06 and 7% lower in PBEsol. In every method the change of mass alone scatters more than that of the bonds. The lowest resonance is at 2.1 THz in r²SCAN, 2.1 THz in HSE06 and 1.8 THz in PBEsol.", "structure": {"host": {"cell_in_Å": {"r²SCAN": {"a": 5.677}, "HSE06": {"a": 5.676}, "PBEsol": {"a": 5.682}}, "sites_in_r²SCAN": [["Al", "4a", 0.0, 0.0, 0.0], ["As", "4c", 0.25, 0.25, 0.25]], "starting_structure": "a measured one from the Crystallography Open Database"}, "the_guest's_place_in_r²SCAN_as_fractions_of_the_cell": [0.0, 0.0, 0.0], "nearby_atoms_in_r²SCAN_in_Å_from_the_guest_with_x_along_a_and_y_in_the_plane_of_a_and_b": [["In", 0.0, 0.0, 0.0], ["As", 1.5, 1.5, 1.5], ["As", -1.5, -1.5, 1.5], ["As", -1.5, 1.5, -1.5], ["As", 1.5, -1.5, -1.5], ["Al", 2.87, 2.87, 0.0], ["Al", -2.86, -2.86, 0.0], ["Al", -2.86, 0.0, -2.87], ["Al", 0.0, 2.87, -2.87], ["Al", 2.87, 0.0, 2.86], ["Al", 0.0, -2.86, 2.86], ["Al", 2.87, -2.86, 0.0], ["Al", 0.0, -2.86, -2.87], ["Al", 2.87, 0.0, -2.87], ["Al", -2.86, 2.87, 0.0], ["Al", -2.86, 0.0, 2.86], ["Al", 0.0, 2.87, 2.86]]}, "notes": {"on all the methods": ["These values are for this defect alone, spread at random, with no clusters or precipitates. The higher concentrations may be far more than the crystal can dissolve.", "Spin–orbit coupling is left out.", "In r²SCAN, the added resistivity at 1e20 per cm³ changes by 0.96% without the finest mesh of wavevectors, by relaxation times, and by 0.1% if the second neighbours' own force constants come from the strain alone.", "The pure crystal's own force constants and scattering rates were calculated once beforehand, in 100 core-hours, which the runs below leave out."]}, "run_times": ["r²SCAN relaxation in VASP, 2 runs (64 to 216 atoms): 253 to 691 s each on 32 vCPUs (AMD EPYC).", "r²SCAN relaxation in VASP (64 atoms): 75 s on 16 vCPUs (AMD EPYC).", "r²SCAN force constants in VASP (64 atoms): 702 s on 16 vCPUs (AMD EPYC).", "the change in the force constants, and the supercell's stability, 4 runs: 1 to 2 s each on 4 vCPUs (Intel Xeon).", "r²SCAN force constants in VASP, 2 runs (216 atoms): 1,626 to 1,793 s each on 32 vCPUs (AMD EPYC, Intel Xeon).", "the T-matrix, and the Boltzmann equation in phono3py, 3 runs: 271 to 499 s each on 16 vCPUs (AMD EPYC, Intel Xeon).", "the scattering's phase shifts, for any resonances, 3 runs: 80 to 98 s each on 16 vCPUs (AMD EPYC, Intel Xeon).", "HSE06 relaxation in VASP (64 atoms): 367 s on 16 vCPUs (AMD EPYC).", "HSE06 force constants in VASP (64 atoms): 887 s on 16 vCPUs (Intel Xeon).", "PBEsol relaxation in VASP (64 atoms): 56 s on 16 vCPUs (Intel Xeon).", "PBEsol force constants in VASP (64 atoms): 153 s on 16 vCPUs (AMD EPYC)."]}